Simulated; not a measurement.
{"formula": "C13H12ClNO", "space_group": "P-1", "property": "refractive index and optical absorption", "method": {"name": "r²SCAN+rVV10 by independent particles, moved to HSE06's gap, without excitons, local fields, phonons or spin–orbit coupling", "program": "dft", "known_error": "In our tests on three crystals of molecules or rare-gas atoms the refractive index was 6 to 9% too high, partly because their relaxed cells are denser than the measured ones."}, "notes": ["Local fields, which are strong in a molecule or a molecular ion, would lower the index most along its bonds, and can halve the birefringence, though they hardly changed a carbonate's.", "The onsets rest on HSE06's gap, which is too narrow in such crystals, and leave out excitons, which lower a real edge and so take back much of that error, or reverse it. In our two tests, that gap lay 0.3 and 0.4 eV above the measured edge of absorption.", "Coordinates of k are in the reciprocal axes of the conventional cell.", "The remaining notes are on the crystal's structure and ground state.", "In a crystal of molecules, the gap in r²SCAN+rVV10 was typically 35 to 45% narrower than by G₀W₀ in our tests."], "structure": {"cell": {"a": 5.487, "b": 7.69, "c": 12.9, "alpha": 84.05, "beta": 89.05, "gamma": 87.74}, "sites": [["C", "2i", 0.0263, 0.2243, 0.3973], ["C", "2i", 0.0971, 0.7917, 0.8093], ["C", "2i", 0.1175, 0.125, 0.2307], ["C", "2i", 0.1803, 0.1334, 0.3335], ["C", "2i", 0.1893, 0.6948, 0.6402], ["C", "2i", 0.2057, 0.6209, 0.1482], ["C", "2i", 0.2285, 0.6316, 0.2543], ["C", "2i", 0.2505, 0.7017, 0.7439], ["C", "2i", 0.3422, 0.6841, 0.9619], ["C", "2i", 0.3678, 0.7014, 0.0759], ["C", "2i", 0.4148, 0.197, 0.7809], ["C", "2i", 0.4201, 0.7221, 0.2894], ["C", "2i", 0.4427, 0.2048, 0.8878], ["H", "2i", -0.0004, 0.807, 0.9598], ["H", "2i", 0.0584, 0.5482, 0.1205], ["H", "2i", 0.0996, 0.5687, 0.3089], ["H", "2i", 0.2352, 0.0523, 0.1807], ["H", "2i", 0.2323, 0.0127, 0.9342], ["H", "2i", 0.3076, 0.6235, 0.59], ["H", "2i", 0.2637, 0.1272, 0.754], ["H", "2i", 0.2975, 0.5492, 0.951], ["H", "2i", 0.3476, 0.0698, 0.3639], ["H", "2i", 0.4176, 0.635, 0.7721], ["H", "2i", 0.4407, 0.7302, 0.3721], ["H", "2i", 0.5149, 0.7099, 0.9211], ["O", "2i", 0.2866, 0.1251, 0.9588], ["N", "2i", 0.154, 0.8069, 0.9143], ["Cl", "2i", 0.1083, 0.2393, 0.5257]], "relaxed_in": "r²SCAN+rVV10", "starting_structure": "a measured one from the Crystallography Open Database"}, "values": {"refractive_index_at_long_wavelengths": 1.78, "electronic_permittivity": 3.19, "refractive_index_at_589_nm": 1.83, "refractive_index_at_589_nm_by_polarisation": {"nearly perpendicular to the ac plane": 1.66, "at 13° from a": 1.81, "at 13° from c": 2.01}, "birefringence_at_long_wavelengths": 0.306, "birefringence_at_589_nm": 0.346, "abbe_number": 23, "onset_of_direct_absorption_at_1_per_μm_eV": 4.46, "onset_above_band_gap_eV": 0.08, "onset_of_direct_absorption_at_10_per_μm_eV": 4.55, "direct_absorption_at_589_nm_per_μm": 0, "efficiency_of_an_ideal_solar_cell_0.5_μm_thick_by_direct_absorption_percent": 0.0}, "ground_state": {"method": "r²SCAN+rVV10", "program": "dft", "energy_above_hull_meV_per_atom": 221, "magnetic_order": "none"}, "notes_on_the_results": {"notes": ["Every transition is moved up by 0.81 eV, which makes the least direct gap 4.41 eV, as in HSE06. The band gap in HSE06 is 4.39 eV, and without phonons nothing is absorbed between the two.", "The transition across r²SCAN+rVV10's least direct gap, at a point near k = (0.47, 0, −0.21), is weak: its Kane energy 2|p|²/m is 0.11 eV, as a mean over polarisations. The first transition at that point whose mean Kane energy is 1 eV or more lies 0.68 eV higher.", "Some polarisation reaches 1 per μm at 4.41 eV, and at 4.61 eV all of them do, a spread of 0.20 eV. The first polarisation lies at 14° from a and the last at 45° from b, 69° apart.", "Up to 11 eV, the mean ε₂, smoothed by 0.1 eV, has peaks of 3.9 at 5.2 eV and 4.2 at 5.6 eV.", "The remaining notes are on the crystal's structure and ground state.", "Its volume ends 6% smaller than in the measured structure from which it began. The calculation leaves out thermal and zero-point expansion."]}, "run_times": {"this_property": ["HSE06 single point with band energies (56 atoms, 12 k-points, bands at 10 k-points): 36 s on 16 vCPUs (Intel Xeon).", "r²SCAN+rVV10 single point with independent-particle optics (56 atoms, 36 k-points, 18-point k-mesh for the optics, 215 bands, k·p interpolation between the k-points): 1.8 min on 16 vCPUs (Intel Xeon).", "r²SCAN+rVV10 single point with independent-particle optics (56 atoms, 36 k-points, 1 k-point for the optics, 84 empty bands): 33 s on 16 vCPUs (Intel Xeon).", "Together these used 48 vCPU-minutes."]}}